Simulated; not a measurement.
{"formula": "Li2Sr2Al(PO4)3", "space_group": "P2_1/c", "property": "Bader charges", "method": {"name": "r²SCAN, with Bader's analysis of the density", "program": "our DFT code", "known_error": "In our tests on over 100 crystals, our DFT code's and VASP's mean charges of an element differed by 0.01 e in the median, and by about 0.3 e at most, in perchlorates, where our DFT code's match a calculation with all the electrons."}, "notes": ["Sites are numbered by element in the order of the structure's list, and are given only where an element's atoms differ by 0.05 e or more.", "A Bader charge is not an oxidation state: in a salt it's usually smaller, and in an alloy it also counts how the atoms share the space.", "Our own script averages the atoms' charges, and gives any maximum of the density on a bond between two like atoms of a non-metal or metalloid to those atoms.", "The remaining notes are on the crystal's structure and ground state.", "The gap in r²SCAN is typically 20 to 30% too narrow, by our tests."], "structure": {"cell": {"a": 4.936, "b": 22.103, "c": 9.812, "beta": 118.75}, "sites": [["Li", "4e", 0.1717, 0.2329, 0.4305], ["Li", "4e", 0.1802, 0.5685, 0.4029], ["Sr", "4e", 0.478, 0.6612, 0.7418], ["Sr", "4e", 0.4777, 0.1602, 0.2633], ["Al", "4e", 0.4897, 0.5093, 0.2507], ["P", "4e", 0.1262, 0.0658, 0.9028], ["P", "4e", 0.1677, 0.7272, 0.4092], ["P", "4e", 0.1764, 0.0765, 0.4349], ["O", "4e", 0.0935, 0.1266, 0.8251], ["O", "4e", 0.1283, 0.2497, 0.731], ["O", "4e", 0.1491, 0.6574, 0.416], ["O", "4e", 0.1741, 0.567, 0.1328], ["O", "4e", 0.1929, 0.5462, 0.6143], ["O", "4e", 0.1978, 0.7465, 0.0611], ["O", "4e", 0.2434, 0.1448, 0.4554], ["O", "4e", 0.2444, 0.0166, 0.8355], ["O", "4e", 0.2649, 0.0535, 0.3132], ["O", "4e", 0.3575, 0.0702, 0.0799], ["O", "4e", 0.3601, 0.0478, 0.5951], ["O", "4e", 0.454, 0.7443, 0.3941]], "relaxed_in": "r²SCAN", "starting_structure": "a measured one from the Crystallography Open Database"}, "values": {"mean_charges_e": {"Li": 0.91, "Sr": 1.69, "Al": 2.63, "P": 3.88, "O": -1.62}, "charges_of_unlike_sites_e": {"O1": -1.59, "O2": -1.6, "O3": -1.61, "O4": -1.63, "O5": -1.64, "O6": -1.61, "O7": -1.61, "O8": -1.65, "O9": -1.64, "O10": -1.64, "O11": -1.64, "O12": -1.61}, "mean_basin_volumes_Å3": {"Li": 3.0, "Sr": 16.8, "Al": 3.2, "P": 2.8, "O": 15.2}}, "ground_state": {"method": "r²SCAN", "program": "our DFT code", "energy_above_hull_meV_per_atom": 0, "magnetic_order": "none"}, "run_times": {"this_property": ["Our DFT code, r²SCAN single point with Bader charges (80 atoms, 48 k-points): 95 s on 16 vCPUs (AMD EPYC)."]}}